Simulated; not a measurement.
{"subject": "A step of wet etching: the Si–H bond of SiH(GeH₃)₂–H, attacked in water by HF₂⁻ with NH₄⁺, with 3 further water molecules", "context": "The cluster is a free molecule that stands for one site of SiGe, with no lattice to hold it. The etchant is met in buffered HF. Clusters and etchants are crossed systematically, so this needn't be a workable etch, and one step's rate isn't a film's etch rate.", "cluster_smiles": "[GeH3][SiH:1]([GeH3])[H:2]", "etchant_smiles": "[F-:3].F.[NH4+]", "numbered_atoms": "1 is the centre, 2 leaves it, and 3 or an atom like it attacks. Protons on N, O, S and halogens are free to move, so the names are of the starting forms.", "total_charge": 0, "method": {"search": "A learned potential (OrbMol-v2), with a correction for the solvent that we fitted to DFT, searched at random for the complexes, intermediates and saddles, with protons passing directly or by way of the other molecules. It kept only paths on which the named etchant breaks the named bond, though a water may bind the centre too, and which leave the cluster's other bonds whole. So an attack by another of the molecules, on another bond or on a capping group may be faster. Most of that search ran on a quicker network that we taught to copy the potential, which then refined the lowest. All structures are closed shells, so no path by way of radicals, or of the solid's own electrons and holes, was searched.", "structures_and_vibrations": "B3LYP-D4 in PySCF, in a C-PCM continuum of water with SMD's radii (but at least 2 Å for metals), then converged the lowest candidates, followed each saddle downhill to both its ends by relaxations in short steps, and gave the vibrations, by differences of its forces. Its basis is def2-SVP on H to F, and def2-TZVP on heavier atoms without the main groups' f functions, with diffuse functions on N, chalcogens and halogens. Every structure, vibration and energy here is from DFT or beyond. ", "energies": "Final energies are single points by PySCF, in the def2-TZVPD basis with density fitting, in SMD's continuum of water at 25 °C, with SMD18's radii for Br and I and at least 2 Å for each metal. Elements past Kr have def2's scalar-relativistic core potentials, and there is no other relativity, no spin–orbit coupling and no counterpoise correction. The second continuum is C-PCM, with 1.2 times the van der Waals radii (1.32 Å for H, and at least 2.4 Å for metals) and no surface tensions. The values in a vacuum are on the same structures. There most ions with two or more negative charges don't bind their last electrons, which only the basis holds in. CCSD(T) is a composite estimate of its basis limit in a vacuum, with ωB97M-V's solvation energy added: Hartree–Fock in quadruple zeta, MP2's correlation extrapolated from triple and quadruple zeta (both by PySCF), and Psi4's DLPNO-CCSD(T) less its local MP2 in triple zeta, with its normal cut-offs, but for a tight one on pairs and looser ones on triples. The bases are jun-cc-pV(n+d)Z for H, B to F and Al to Cl, cc-pwCVnZ for the d block, and aug-cc-pwCVnZ less its highest diffuse shell for the heavier p block, with core potentials from Cu on. The d block's outer cores and the heavier p block's d shells are correlated, and other cores are frozen. On 14 small reactions of ours, the local approximation was 0.014 eV (0.6% of their mean size) from canonical CCSD(T) on average, and at most 0.04 eV (3%), and bound every complex a little too weakly.", "charges_and_bond_orders": "Charges, Wiberg's bond orders (both in intrinsic atomic orbitals) and frontier levels are ωB97M-V's in SMD. Atoms are numbered by their lines in that point's own structure, and angles are in degrees.", "free_energies": "A free energy adds to each method's energy the zero-point and thermal terms of a rigid rotor and harmonic oscillator, with Grimme's free-rotor entropy for soft modes, at 1 mol/L. Each state is the lowest arrangement that was found for it, with no symmetry number or entropy of conformers, so values are for one bond. Changes of conformer and of hydrogen bonds, the moves of protons away from an intermediate's centre or within the reactants' and products' complexes, and a metal's uptake of water are all taken to be fast.", "barriers_and_rates": "The barrier is the largest rise in free energy along the path, from the separate reactants, their complex, or any intermediate that is reached before that rise's top. B3LYP-D4, with estimated thermal terms, judges which minima off the path are so reached. But where such a minimum seemed deep enough to raise the barrier, and its way in lay within about 30 kJ/mol of that top, ωB97M-V at 25 °C settles it for all methods. Every method's barrier is along the path that is lowest by ωB97M-V, which needn't be its own lowest. Rates are Eyring's, with no tunnelling or recrossing. The continuum is that of pure water at 25 °C at every temperature, which is a rough stand-in for a hot or concentrated bath, and its own entropy is counted in the energy. Bringing molecules together costs a gas's entropy here, so a barrier from the separate reactants probably grows too fast with temperature, by roughly 15 kJ/mol in 100 K, and these rates give no reliable activation energy."}, "known_errors": "These calculations missed their check against measurements, in every method. On 31 measured rates of molecules in water, ωB97M-V's barriers are 13 kJ/mol (17%) off on average, which is over a hundredfold in rate. It orders 49 of 53 clearly different pairs of molecules' rates rightly, but its differences are about as far off as the measured ones are large. Against 19 etch rates of Si, Ge and their compounds, each taken as one site's barrier, it's 27 kJ/mol (30%) off, and orders only 16 of 21 clear pairs rightly, so it doesn't predict selectivities. Its 22 activation energies are 30 kJ/mol (51%) too low on average. No molecule tested an oxidation, fluoride's attack on Si, or any bond of Si or Ge but Si–O, and nothing tested HfO₂, ZrO₂, a low-k film or any III–V compound but AlN. For Si–Si and Si–H bonds, ωB97M-V's barriers are 4 kJ/mol (5%) off on average against five etch rates of silicon, in baths with no oxidant. In our own tests, three new searches in place of the one, with an earlier and less thorough way of following them up, moved 102 barriers by 4 kJ/mol (6%) on average, 13 of them by over 10, and by at most 26. Converging and vibrating the structures again in a triple-zeta basis on every atom moved 21 smaller cases' barriers by 1.2 kJ/mol (1.4%) on average, and by at most 4. The forces leave out the grid's response. Adding it, on a finer grid, moved 34 structures' free energies by 0.3 kJ/mol on average (0.4% of a typical barrier), and by at most 3.", "separate_reactants": {"about": "The zero of every level is the cluster alone at 1 mol/L, and the etchant together with its waters at 1 mol/L, each in the continuum. That leaves out the coming together of HF₂⁻ and NH₄⁺ from a dilute bath, whose free energy is +11 kJ/mol by ωB97M-V at 1 mol/L, from three waters round each.", "cluster": {"centre": "Si2", "centre's_charge": 0.28, "centre's_neighbours": [{"atoms": "Si2–H7", "group": "H, which leaves", "length_ang": 1.488, "bond_order": 0.96, "charge": -0.12}, {"atoms": "Si2–Ge1", "group": "GeH₃", "length_ang": 2.391, "bond_order": 1.0, "charge": 0.23, "angle_from_the_leaving_atom": 110}, {"atoms": "Si2–Ge3", "group": "GeH₃", "length_ang": 2.39, "bond_order": 1.0, "charge": 0.23, "angle_from_the_leaving_atom": 110}, {"atoms": "Si2–H8", "group": "H", "length_ang": 1.488, "bond_order": 0.96, "charge": -0.12, "angle_from_the_leaving_atom": 108}], "highest_filled_eV": -9.557, "lowest_empty_eV": 1.316}, "etchant_with_its_waters": {"molecules": "HF₂⁻ + NH₄⁺ + 3 H₂O", "highest_filled_eV": -11.541}}, "mechanism": "associative: the centre takes a new group, and the bond breaks afterwards", "lowest_path_found": [{"point": "the reactants' complex", "molecules": "Ge₂SiH₈ + HF₂⁻ + NH₄⁺ + 3 H₂O", "free_energy_at_25_C_kJ_per_mol": {"ωB97M-V": 26.9, "PBE0-D3(BJ)": 24.6, "r²SCAN-D4": 27.8, "LC-ωPBE-D3(BJ)": 22.6, "ωB97M-V in C-PCM": 47.3}, "energy_without_thermal_terms_by_ωB97M-V_kJ_per_mol": -25.4, "centre": "Si2", "centre's_charge": 0.27, "centre's_neighbours": [{"atoms": "Si2–H4", "group": "H, which leaves", "length_ang": 1.488, "bond_order": 0.96, "charge": -0.11}, {"atoms": "Si2–Ge1", "group": "GeH₃", "length_ang": 2.391, "bond_order": 1.0, "charge": 0.23, "angle_from_the_leaving_atom": 110}, {"atoms": "Si2–Ge3", "group": "GeH₃", "length_ang": 2.388, "bond_order": 1.0, "charge": 0.23, "angle_from_the_leaving_atom": 110}, {"atoms": "Si2–H14", "group": "H", "length_ang": 1.483, "bond_order": 0.96, "charge": -0.12, "angle_from_the_leaving_atom": 108}]}, {"point": "saddle 1", "what": "Between the two ends of its descents, Si2–F5 forms, H18 moves from O8 to F6 and H24 moves from F5 to O8.", "unstable_mode_per_cm": "144i", "that_mode_mostly_changes": ["Si2–F5", "F5–H24"], "free_energy_at_25_C_kJ_per_mol": {"ωB97M-V": 75.7, "PBE0-D3(BJ)": 73.7, "r²SCAN-D4": 71.4, "LC-ωPBE-D3(BJ)": 76.2, "ωB97M-V in C-PCM": 81.1}, "energy_without_thermal_terms_by_ωB97M-V_kJ_per_mol": 19.0, "centre": "Si2", "centre's_charge": 0.47, "centre's_neighbours": [{"atoms": "Si2–H4", "group": "H, which leaves", "length_ang": 1.48, "bond_order": 0.93, "charge": -0.15}, {"atoms": "Si2–Ge1", "group": "GeH₃", "length_ang": 2.388, "bond_order": 0.98, "charge": 0.2, "angle_from_the_leaving_atom": 120}, {"atoms": "Si2–Ge3", "group": "GeH₃", "length_ang": 2.462, "bond_order": 0.86, "charge": 0.09, "angle_from_the_leaving_atom": 96}, {"atoms": "Si2–F5", "group": "F", "length_ang": 2.147, "bond_order": 0.18, "charge": -0.69, "hydrogen_bonds_accepted": 1, "angle_from_the_leaving_atom": 81}, {"atoms": "Si2–H14", "group": "H", "length_ang": 1.482, "bond_order": 0.94, "charge": -0.14, "angle_from_the_leaving_atom": 118}], "other_changing_bonds": [{"atoms": "F5–H24", "length_ang": 1.409, "bond_order": 0.21}, {"atoms": "F6–H18", "length_ang": 1.283, "bond_order": 0.29}, {"atoms": "O8–H18", "length_ang": 1.096, "bond_order": 0.54}, {"atoms": "O8–H24", "length_ang": 1.042, "bond_order": 0.62}]}, {"point": "intermediate 1", "what": "an adduct", "molecules": "Ge₂SiH₈F⁻ + HF + NH₄⁺ + 3 H₂O", "free_energy_at_25_C_kJ_per_mol": {"ωB97M-V": 62.0, "PBE0-D3(BJ)": 61.7, "r²SCAN-D4": 59.1, "LC-ωPBE-D3(BJ)": 68.9, "ωB97M-V in C-PCM": 64.9}, "energy_without_thermal_terms_by_ωB97M-V_kJ_per_mol": 6.1, "centre": "Si2", "centre's_charge": 0.61, "centre's_neighbours": [{"atoms": "Si2–H4", "group": "H, which leaves", "length_ang": 1.486, "bond_order": 0.9, "charge": -0.18}, {"atoms": "Si2–Ge1", "group": "GeH₃", "length_ang": 2.395, "bond_order": 0.95, "charge": 0.16, "angle_from_the_leaving_atom": 122}, {"atoms": "Si2–Ge3", "group": "GeH₃", "length_ang": 2.543, "bond_order": 0.76, "charge": 0.01, "angle_from_the_leaving_atom": 89}, {"atoms": "Si2–F5", "group": "F", "length_ang": 1.857, "bond_order": 0.31, "charge": -0.67, "hydrogen_bonds_accepted": 1, "angle_from_the_leaving_atom": 88}, {"atoms": "Si2–H14", "group": "H", "length_ang": 1.487, "bond_order": 0.91, "charge": -0.16, "angle_from_the_leaving_atom": 119}]}, {"point": "saddle 2", "what": "Between the two ends of its descents, Si2–H4 breaks and H19 moves from F5 to H4.", "unstable_mode_per_cm": "406i", "that_mode_mostly_changes": ["F5–H19", "H4–H19", "Si2–H4"], "free_energy_at_25_C_kJ_per_mol": {"ωB97M-V": 83.4, "PBE0-D3(BJ)": 81.0, "r²SCAN-D4": 73.2, "LC-ωPBE-D3(BJ)": 85.5, "ωB97M-V in C-PCM": 90.6}, "energy_without_thermal_terms_by_ωB97M-V_kJ_per_mol": 35.8, "centre": "Si2", "centre's_charge": 0.65, "centre's_neighbours": [{"atoms": "Si2–H4", "group": "H₂, which leaves", "length_ang": 1.847, "bond_order": 0.35, "charge": -0.27}, {"atoms": "Si2–Ge1", "group": "GeH₃", "length_ang": 2.39, "bond_order": 0.96, "charge": 0.2, "angle_from_the_leaving_atom": 85}, {"atoms": "Si2–Ge3", "group": "GeH₃", "length_ang": 2.392, "bond_order": 0.96, "charge": 0.2, "angle_from_the_leaving_atom": 86}, {"atoms": "Si2–F6", "group": "F", "length_ang": 1.747, "bond_order": 0.42, "charge": -0.63, "hydrogen_bonds_accepted": 1, "angle_from_the_leaving_atom": 175}, {"atoms": "Si2–H14", "group": "H", "length_ang": 1.484, "bond_order": 0.91, "charge": -0.14, "angle_from_the_leaving_atom": 80}], "other_changing_bonds": [{"atoms": "H4–H19", "length_ang": 0.998, "bond_order": 0.42}, {"atoms": "F5–H19", "length_ang": 1.16, "bond_order": 0.39}], "other_imaginary_modes_counted_as_real_per_cm": ["2i"]}, {"point": "the products' complex", "molecules": "Ge₂SiH₇F₂⁻ + NH₄⁺ + H₂ + 3 H₂O", "free_energy_at_25_C_kJ_per_mol": {"ωB97M-V": -44.5, "PBE0-D3(BJ)": -23.9, "r²SCAN-D4": -37.5, "LC-ωPBE-D3(BJ)": -35.8, "ωB97M-V in C-PCM": -42.9}, "energy_without_thermal_terms_by_ωB97M-V_kJ_per_mol": -81.8, "centre": "Si2", "centre's_charge": 0.87, "centre's_neighbours": [{"atoms": "Si2–H4", "group": "H₂, which leaves", "length_ang": 4.168, "bond_order": 0, "charge": 0.0}, {"atoms": "Si2–Ge1", "group": "GeH₃", "length_ang": 2.401, "bond_order": 0.94, "charge": 0.16}, {"atoms": "Si2–Ge3", "group": "GeH₃", "length_ang": 2.402, "bond_order": 0.94, "charge": 0.16}, {"atoms": "Si2–F5", "group": "F", "length_ang": 1.823, "bond_order": 0.38, "charge": -0.65, "hydrogen_bonds_accepted": 1}, {"atoms": "Si2–F6", "group": "F", "length_ang": 1.809, "bond_order": 0.39, "charge": -0.65, "hydrogen_bonds_accepted": 1}, {"atoms": "Si2–H14", "group": "H", "length_ang": 1.484, "bond_order": 0.91, "charge": -0.17}]}], "barrier": {"at_25_C_kJ_per_mol": {"ωB97M-V": 83.4, "PBE0-D3(BJ)": 81.0, "r²SCAN-D4": 73.2, "LC-ωPBE-D3(BJ)": 85.5, "ωB97M-V in C-PCM": 90.6}, "range_over_the_methods_kJ_per_mol": 17.4, "that_range_as_percent_of_ωB97M-V's_barrier": 21, "by_ωB97M-V_it_runs": "from the separate reactants to saddle 2", "its_parts_by_ωB97M-V_kJ_per_mol": {"energy_in_a_vacuum": 44.7, "the_continuum": -8.8, "zero_point_energy": -0.9, "thermal_enthalpy": 2.1, "minus_T_times_entropy": 46.4}, "the_same_rise_by_the_structures'_B3LYP-D4_kJ_per_mol": 99.2}, "rates": [{"celsius": 25, "barrier_by_ωB97M-V_kJ_per_mol": 83.4, "log10_of_the_rate_per_second_with_1_mol_per_L_of_etchant_with_its_parts_together": {"ωB97M-V": -1.8, "PBE0-D3(BJ)": -1.4, "r²SCAN-D4": 0.0, "LC-ωPBE-D3(BJ)": -2.2, "ωB97M-V in C-PCM": -3.1}}, {"celsius": 80, "barrier_by_ωB97M-V_kJ_per_mol": 92.6, "log10_of_the_rate_per_second_with_1_mol_per_L_of_etchant_with_its_parts_together": {"ωB97M-V": -0.8, "PBE0-D3(BJ)": -0.5, "r²SCAN-D4": 0.7, "LC-ωPBE-D3(BJ)": -1.1, "ωB97M-V in C-PCM": -1.9}}], "net_reaction": {"about": "That bond's reaction with the neutral reagent, between separate molecules in the continuum with no explicit water, each at 1 mol/L but for water, which is pure. Against eight measured equilibria, ωB97M-V's net reactions are 28 kJ/mol (109%) too favourable for the four in which HF replaces a borate's OH, and 6 (47%) off on average for the rest. Against the NBS tables (Wagman et al., J. Phys. Chem. Ref. Data 11, Suppl. 2, 1982), ωB97M-V in SMD hydrates a lone HF 14 kJ/mol (43%) too weakly, and a water 4 kJ/mol (16%) too strongly, which by itself makes the side with HF too high.", "smiles": "F + [GeH3][SiH2][GeH3] >> F[SiH]([GeH3])[GeH3] + [H][H]", "free_energy_at_25_C_kJ_per_mol": {"ωB97M-V": -76.9, "PBE0-D3(BJ)": -67.0, "r²SCAN-D4": -81.6, "LC-ωPBE-D3(BJ)": -71.3, "CCSD(T)": -74.5, "ωB97M-V in C-PCM": -79.7}, "energy_without_thermal_terms_by_ωB97M-V_kJ_per_mol": -72.6}, "starts_in_the_search": 10291, "series": ["Si–H, with H or GeH₃ on the centre, in which what changes is the number of GeH₃ groups on the centre", "MH–H with two M′H₃ groups, in which what changes is the elements M and M′", "SiH(GeH₃)₂–H with each etchant"], "structures_ang": {"the separate cluster": ["Ge -1.961 -0.333 0.190", "Si 0.163 0.576 0.803", "Ge 1.845 -0.081 -0.761", "H -2.370 0.162 -1.212", "H -1.897 -1.874 0.157", "H -3.062 0.081 1.189", "H 0.534 0.108 2.167", "H 0.075 2.062 0.844", "H 1.973 -1.617 -0.805", "H 3.225 0.506 -0.394", "H 1.476 0.410 -2.177"], "the reactants' complex": ["Ge 1.006 2.772 -1.412", "Si 0.396 0.486 -1.754", "Ge 2.262 -0.948 -1.348", "H -0.082 0.301 -3.152", "F -2.282 -1.881 0.733", "F -3.307 0.181 0.679", "N 0.160 -1.653 1.891", "O -1.668 2.255 1.297", "O 0.676 1.082 2.099", "O -1.270 -3.076 -1.468", "H -0.243 3.669 -1.264", "H 1.841 3.300 -2.597", "H 1.852 2.923 -0.131", "H -0.712 0.123 -0.839", "H 2.834 -0.695 0.062", "H 1.863 -2.438 -1.437", "H 3.386 -0.693 -2.374", "H -0.310 -2.965 -1.388", "H -2.835 -0.773 0.696", "H -0.787 -1.766 1.453", "H 0.156 -2.062 2.831", "H 0.861 -2.138 1.322", "H -1.540 2.780 0.492", "H 0.400 -0.631 1.952", "H -0.141 1.542 1.778", "H 1.388 1.406 1.527", "H -1.639 -2.620 -0.677", "H -2.266 1.521 1.030"], "saddle 1": ["Ge 1.055 -1.448 -2.169", "Si -0.645 0.195 -1.827", "Ge 0.788 2.169 -2.163", "H -1.063 0.554 -0.453", "F -1.960 -1.458 -1.443", "F -2.613 -0.553 2.302", "N -1.039 1.566 2.233", "O -1.626 -2.181 0.875", "O 0.939 -1.980 1.451", "O 1.581 0.707 1.413", "H 1.395 -1.523 -3.678", "H 2.363 -1.040 -1.450", "H 0.702 -2.879 -1.708", "H -1.609 0.437 -2.927", "H 0.058 3.546 -2.078", "H 1.576 2.241 -3.505", "H 1.910 2.289 -1.080", "H -2.097 -1.438 1.530", "H -1.007 2.024 3.150", "H -1.680 0.720 2.273", "H -1.397 2.235 1.543", "H -0.077 1.278 1.956", "H -0.636 -2.131 1.054", "H -1.776 -1.890 -0.114", "H 1.509 -2.467 0.837", "H 1.221 -1.038 1.377", "H 1.824 1.138 0.575", "H 2.301 0.925 2.026"], "intermediate 1": ["Ge 1.044 -1.442 -2.191", "Si -0.754 0.099 -1.829", "Ge 0.803 2.085 -2.144", "H -1.079 0.614 -0.474", "F -1.932 -1.300 -1.510", "F -2.614 -0.679 2.392", "N -1.038 1.577 2.219", "O -1.627 -2.237 0.920", "O 0.975 -1.977 1.442", "O 1.539 0.735 1.358", "H 1.455 -1.424 -3.686", "H 2.312 -1.036 -1.402", "H 0.746 -2.920 -1.831", "H -1.597 0.509 -2.984", "H 0.139 3.506 -2.068", "H 1.688 2.210 -3.432", "H 1.902 2.211 -1.018", "H -2.169 -1.406 1.705", "H -0.997 2.065 3.120", "H -1.651 0.734 2.302", "H -1.429 2.211 1.514", "H -0.076 1.291 1.927", "H -0.640 -2.174 1.077", "H -1.773 -1.927 -0.013", "H 1.539 -2.447 0.809", "H 1.226 -1.027 1.353", "H 1.735 1.165 0.504", "H 2.273 0.984 1.941"], "saddle 2": ["Ge -1.515 -1.224 -1.270", "Si -0.287 -2.054 0.605", "Ge 0.976 -0.598 2.022", "H -1.748 -1.516 1.599", "F -2.779 0.363 1.857", "F 1.074 -2.705 -0.276", "N -1.580 2.523 0.691", "O 0.990 2.277 -0.375", "O 1.443 0.767 -2.603", "O 2.972 -1.292 -1.631", "H -0.799 -1.504 -2.614", "H -2.909 -1.890 -1.342", "H -1.744 0.298 -1.186", "H -0.704 -3.365 1.159", "H 0.225 0.704 2.365", "H 2.330 -0.201 1.385", "H 1.297 -1.304 3.361", "H 2.326 -1.823 -1.118", "H -2.217 -0.641 1.711", "H -1.519 3.265 1.396", "H -1.988 1.664 1.127", "H -0.621 2.342 0.299", "H 1.124 1.715 -1.182", "H -2.196 2.841 -0.065", "H 0.635 0.348 -2.937", "H 2.002 0.015 -2.283", "H 3.584 -0.940 -0.965", "H 1.626 1.936 0.273"], "the products' complex": ["Ge -1.138 -1.268 -1.156", "Si -0.063 -1.414 0.986", "Ge 1.497 0.209 1.823", "H -3.742 -3.187 1.817", "F -1.461 -0.482 1.695", "F 1.319 -2.358 0.301", "N -1.822 2.092 0.791", "O 0.484 2.748 -0.636", "O 1.429 0.987 -2.500", "O 2.786 -1.259 -1.678", "H -0.288 -1.778 -2.344", "H -2.443 -2.106 -1.161", "H -1.574 0.176 -1.502", "H -0.407 -2.562 1.862", "H 2.504 0.687 0.752", "H 2.357 -0.407 2.959", "H 0.836 1.477 2.417", "H 3.638 -1.009 -1.289", "H -3.537 -2.988 1.112", "H -1.742 1.130 1.183", "H -2.643 2.145 0.180", "H -0.955 2.320 0.238", "H 0.826 2.073 -1.277", "H -1.931 2.768 1.554", "H 0.680 0.643 -3.010", "H 1.907 0.180 -2.183", "H 2.286 -1.680 -0.942", "H 1.199 2.861 0.009"]}, "run_times": ["search by a learned potential (OrbMol-v2) plus a model of solvation (28 atoms): 947 s on 32 vCPUs (Intel Xeon).", "convergence of saddles, with the descents to their ends, by B3LYP-D4 in C-PCM water, in PySCF, 2 runs (28 atoms): 544 to 949 s each on 8 vCPUs (AMD EPYC).", "relaxation of the lowest candidates by B3LYP-D4 in C-PCM water, in PySCF, 4 runs (28 atoms): 52 to 654 s each on 8 vCPUs (AMD EPYC, Intel Xeon).", "vibrations by B3LYP-D4 in C-PCM water, in PySCF, 6 runs (17 to 28 atoms): 161 to 3,771 s each on 16 vCPUs (AMD EPYC, Intel Xeon).", "search by a learned potential (OrbMol-v2) plus a model of solvation, 3 runs (11 to 17 atoms): 15 to 483 s each on 16 vCPUs (AMD EPYC, Intel Xeon).", "relaxation of the lowest candidates by B3LYP-D4 in C-PCM water, in PySCF, 5 runs (2 to 17 atoms): 12 to 150 s each on 4 vCPUs (AMD EPYC).", "vibrations by B3LYP-D4 in C-PCM water, in PySCF, 4 runs (2 to 11 atoms): 4 to 245 s each on 4 vCPUs (AMD EPYC).", "search by a learned potential (OrbMol-v2) plus a model of solvation, 2 runs (2 atoms): 11 to 13 s each on 4 vCPUs (AMD EPYC).", "def2-TZVPD single points in PySCF, in four functionals in SMD water, and in ωB97M-V also in C-PCM and a vacuum, 10 runs (2 to 28 atoms): 5 to 1,233 s each on 4 vCPUs (AMD EPYC, Intel Xeon)."]}